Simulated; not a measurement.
{"material": "Pm-3m PrMg(111) on C2/m NbSb₂(10-1)", "family": "joints between two conductors", "design": {"substrate": "NbSb2", "film": "PrMg", "fit": 1}, "method": "One abrupt interface between two stoichiometric slabs in vacuum, at 0 K, with the film strained to the substrate. Indices are on the axes of each space group's standard setting. Each crystal was relaxed beforehand in r²SCAN+rVV10 in VASP. The learned potential PET-MAD ranked its faces and endings, and with D3 chose the arrangement, and but for magnetic metals and some other magnets set the film's thinning and inner displacements and each slab's far face, which DFT holds as they are. r²SCAN+rVV10 in our DFT code (PAW, 480 eV, dipole correction) relaxed up to 6 Å on each side of the interface, and the same atoms of each slab alone, for up to three pairs of endings. The values are those of the pair with the highest work of separation less the cost of its two cuts, which is the potential's less what the bare slabs gain in DFT.", "check_against_measurements": {"summary": "The works were compared with published values for 30 pairs. The 6 pairs of solid elements, whose values rest on estimated surface energies, were 0.27 J/m² off (root mean square), but the 24 of a metal on a carbide, nitride or boride, mostly measured as liquid drops and then raised by 28% (the median by which the solid metals' calculated surface energies exceed their liquids' measured surface tensions), were 1.3 J/m² too high on average, and their differences hardly beat predicting none (1.15 against 1.26 J/m²). The work functions of 41 faces, nearly all of elements, were 0.31 eV off, and 0.11 eV too low on average. Works between other compounds, and the distance, are unchecked. About a fifth of the library was added after this comparison: most of its magnets, ordered alloys and semimetals, every crystal of over 24 atoms, and those with Pr, Nd or a noble gas.", "properties": {"work of separation": {"bar": "missed, with an error in a change of 1.18 J/m², against a bar of 0.45 and 1.44 for predicting no change", "least_change_taken_as_resolved": "1.45 J/m²"}, "contact potential": {"bar": "missed, with an error in a change of 0.41 eV, against a bar of 0.30 and 0.82 for predicting no change", "least_change_taken_as_resolved": "0.45 eV"}}}, "warnings": ["The 4f electrons of Pr are held in the core, as for a trivalent atom, by pslibrary's PAW files with an added f projector that was set by agreement with VASP.", "Nothing tests how far the two crystals would react in time, or whether this interface could be grown. Other faces, endings or oxygen contents can give very different values."], "caution": "Some of these results are doubtful; see the notes after them.", "substrate": {"formula": "NbSb2", "space_group": "C2/m", "lattice_lengths_A": [10.262, 3.658, 8.371], "face": "(10-1)", "cells_in_the_ending": 1, "outer_planes_before_relaxing": "Sb, Sb at 0.7 Å, Nb at 1.3 Å, Nb at 1.9 Å", "on_the_relaxed_bare_face": "each element's outermost atom lies at a depth of 0.0 Å for Sb and 1.3 Å for Nb", "bare_work_function_eV": 4.87}, "film": {"formula": "PrMg", "space_group": "Pm-3m", "lattice_lengths_A": [3.909, 3.909, 3.909], "face": "(111)", "cells_in_the_ending": 1, "outer_planes_before_relaxing": "Pr, Mg at 1.1 Å, Pr at 2.3 Å", "on_the_relaxed_bare_face": "each element's outermost atom lies at a depth of 0.0 Å for Pr and 1.1 Å for Mg", "note": "The lattice lengths are the unstrained crystal's, and the bare levels the strained film's.", "bare_work_function_eV": 2.49}, "fit": "4 cells of PrMg(111) on 3 of NbSb₂(10-1), with [1-21] along [101], in 103.7 Å² and 102 atoms; the film is strained by −0.8% and −1.3% in the plane and +0.5% along its normal", "values": {"work_of_separation_J_per_m2": 2.35, "shortest_distance_across_A": 2.94, "contact_potential_eV": -2.37}, "standard_errors": {}, "definitions": {"work_of_separation_J_per_m2": "The energy to part the interface into two relaxed slabs, with the film still strained.", "shortest_distance_across_A": "The shortest distance between an atom of the substrate and one of the film.", "contact_potential_eV": "The film's work function less the substrate's, on the bare faces that join."}, "search": ["the learned potential PET-MAD, with D3's dispersion, relaxed 32 placings of 2 pairs of endings, and has a work of separation of 2.51 J/m² for this one", "NbSb₂ ends, before relaxing and in one cell of its face, in Sb, Sb at 0.7 Å, Nb at 1.3 Å, Nb at 1.9 Å", "PrMg ends, before relaxing and in one cell of its face, in Pr, Mg at 1.1 Å, Pr at 2.3 Å", "the potential has no spin, and was given La in place of Pr"], "other_endings": ["in the same DFT with PrMg ending in Mg, Pr at 1.1 Å, Mg at 2.3 Å, which ranks 0.52 J/m² behind: contact potential −1.36 eV and work of separation 1.81 J/m², with a bare work function of 3.50 eV for PrMg and Mg–Sb nearest across (its joined cell's furthest atom, of Mg, moved 1.40 Å; less sure, for a rearranged joined cell and a rearranged bare slab)"], "bonding": "shortest distance across 2.94 Å (Mg–Sb, the film's atom first); contacts within 1.17 times their covalent radii and 0.7 Å of both atoms' shortest: Mg–Sb 5.8 per nm² at 2.94–3.21 Å, Pr–Nb 3.9 per nm² at 3.07–3.26 Å, Pr–Sb 20.3 per nm² at 3.10–3.65 Å, Mg–Nb 1.0 per nm² at 3.40 Å", "structure": {"cell_A": [[0.0, 9.449, 0.0], [-10.974, 0.0, 0.0], [0.0, 0.0, 38.4]], "symbols": "Sb Sb Nb Nb Sb Sb Sb Sb Nb Nb Sb Sb Sb Sb Nb Nb Sb Sb Sb Sb Nb Nb Sb Sb Sb Sb Nb Nb Sb Sb Sb Sb Nb Nb Sb Sb Sb Sb Nb Nb Sb Sb Sb Sb Nb Nb Sb Sb Sb Sb Nb Nb Sb Sb Mg Pr Mg Pr Mg Pr Mg Pr Mg Pr Mg Pr Mg Pr Mg Pr Mg Pr Mg Pr Mg Pr Mg Pr Mg Pr Mg Pr Mg Pr Mg Pr Mg Pr Mg Pr Mg Pr Mg Pr Mg Pr Mg Pr Mg Pr Mg Pr", "substrate_atoms": 54, "positions_from_the_learned_potential_A": [[-5.48, 2.59, 6.98], [-5.48, 6.4, 7.47], [-7.32, 4.45, 8.41], [-3.66, 1.43, 8.94], [-5.48, 8.64, 9.27], [-5.49, 3.19, 10.25], [-7.32, 5.9, 10.86], [-7.31, 0.34, 11.58], [-5.49, 7.7, 12.16], [-5.48, 4.64, 12.83], [-7.32, 2.53, 13.31], [-7.32, 6.46, 14.16], [-5.52, 9.1, 14.69], [-5.45, 3.65, 15.56], [-7.29, 1.45, 15.91], [-3.67, 8.03, 16.53], [-5.39, 5.98, 17.49], [-5.56, 0.43, 17.94], [-1.83, 2.59, 6.98], [-1.82, 6.4, 7.47], [-3.66, 4.45, 8.41], [-10.97, 1.43, 8.94], [-1.82, 8.64, 9.27], [-1.83, 3.19, 10.25], [-3.66, 5.9, 10.86], [-3.66, 0.34, 11.58], [-1.83, 7.7, 12.16], [-1.83, 4.63, 12.83], [-3.65, 2.5, 13.35], [-3.66, 6.47, 14.1], [-1.83, 9.13, 14.66], [-1.86, 3.69, 15.58], [-3.63, 1.5, 16.05], [-10.89, 8.0, 16.55], [-1.84, 6.19, 17.6], [-1.82, 0.35, 18.08], [-9.14, 2.59, 6.98], [-9.14, 6.4, 7.47], [-0.0, 4.45, 8.41], [-7.31, 1.43, 8.94], [-9.14, 8.64, 9.27], [-9.14, 3.19, 10.25], [-0.0, 5.9, 10.86], [-10.97, 0.34, 11.58], [-9.14, 7.7, 12.16], [-9.15, 4.64, 12.85], [-10.97, 2.52, 13.33], [-10.97, 6.46, 14.11], [-9.09, 9.1, 14.67], [-9.17, 3.59, 15.64], [-0.03, 1.41, 15.94], [-7.39, 7.92, 16.77], [-9.19, 5.81, 17.8], [-9.07, 0.69, 17.95], [-4.21, 4.98, 31.42], [-6.96, 6.54, 30.49], [-4.22, 8.11, 29.55], [-4.22, 4.95, 28.23], [-6.96, 6.52, 27.1], [-4.22, 8.08, 25.95], [-4.22, 4.93, 24.82], [-6.98, 6.4, 23.39], [-4.22, 7.98, 22.83], [-4.68, 4.86, 21.35], [-7.18, 6.68, 19.75], [-3.96, 7.75, 19.69], [-9.7, 4.98, 31.42], [-1.47, 6.54, 30.49], [-9.7, 8.11, 29.55], [-9.71, 4.95, 28.23], [-1.47, 6.52, 27.1], [-9.7, 8.08, 25.95], [-9.7, 4.93, 24.82], [-1.39, 6.47, 23.61], [-9.54, 8.33, 22.67], [-9.47, 5.08, 21.45], [-1.65, 5.77, 20.52], [-10.54, 7.94, 19.65], [-6.96, 0.25, 31.42], [-9.7, 1.82, 30.49], [-6.96, 3.38, 29.55], [-6.96, 0.22, 28.23], [-9.7, 1.79, 27.1], [-6.96, 3.36, 25.95], [-6.96, 0.21, 24.82], [-9.77, 1.85, 23.84], [-7.13, 3.08, 22.44], [-6.75, 0.17, 21.09], [-9.6, 1.74, 20.68], [-6.99, 3.43, 18.48], [-1.47, 0.25, 31.42], [-4.22, 1.82, 30.49], [-1.47, 3.38, 29.55], [-1.48, 0.22, 28.23], [-4.22, 1.79, 27.1], [-1.47, 3.36, 25.95], [-1.47, 0.21, 24.82], [-4.2, 1.8, 23.52], [-1.42, 3.32, 22.22], [-1.52, 0.08, 21.52], [-3.84, 1.93, 19.9], [-0.6, 3.41, 18.48]], "relaxed_positions_A": [[-5.48, 2.59, 6.98], [-5.48, 6.4, 7.47], [-7.32, 4.45, 8.41], [-3.66, 1.43, 8.94], [-5.48, 8.64, 9.27], [-5.49, 3.19, 10.25], [-7.32, 5.9, 10.86], [-7.31, 0.34, 11.58], [-5.49, 7.7, 12.16], [-5.49, 4.65, 12.83], [-7.33, 2.55, 13.35], [-7.32, 6.5, 14.14], [-5.52, 9.14, 14.71], [-5.45, 3.68, 15.6], [-7.28, 1.49, 15.96], [-3.67, 8.03, 16.56], [-5.42, 5.99, 17.51], [-5.54, 0.44, 17.99], [-1.83, 2.59, 6.98], [-1.82, 6.4, 7.47], [-3.66, 4.45, 8.41], [-10.97, 1.43, 8.94], [-1.82, 8.64, 9.27], [-1.83, 3.19, 10.25], [-3.66, 5.9, 10.86], [-3.66, 0.34, 11.58], [-1.83, 7.7, 12.16], [-1.83, 4.64, 12.83], [-3.65, 2.52, 13.36], [-3.66, 6.48, 14.11], [-1.83, 9.17, 14.68], [-1.89, 3.69, 15.63], [-3.65, 1.51, 16.04], [-10.91, 8.01, 16.57], [-1.81, 6.21, 17.67], [-1.82, 0.41, 18.11], [-9.14, 2.59, 6.98], [-9.14, 6.4, 7.47], [-0.0, 4.45, 8.41], [-7.31, 1.43, 8.94], [-9.14, 8.64, 9.27], [-9.14, 3.19, 10.25], [-0.0, 5.9, 10.86], [-10.97, 0.34, 11.58], [-9.14, 7.7, 12.16], [-9.15, 4.65, 12.84], [-10.97, 2.55, 13.37], [-10.98, 6.48, 14.12], [-9.09, 9.14, 14.71], [-9.17, 3.65, 15.69], [-0.03, 1.47, 15.98], [-7.35, 7.94, 16.76], [-9.14, 5.88, 17.83], [-9.06, 0.66, 18.0], [-4.23, 4.96, 31.42], [-6.97, 6.53, 30.49], [-4.23, 8.1, 29.55], [-4.23, 4.94, 28.24], [-6.97, 6.5, 27.1], [-4.23, 8.07, 25.96], [-4.23, 4.92, 24.82], [-6.98, 6.48, 23.62], [-4.22, 8.01, 22.78], [-4.64, 4.87, 21.48], [-7.18, 6.68, 19.92], [-3.91, 7.72, 19.64], [-9.71, 4.96, 31.42], [-1.49, 6.53, 30.49], [-9.72, 8.1, 29.55], [-9.72, 4.94, 28.24], [-1.49, 6.5, 27.1], [-9.72, 8.07, 25.96], [-9.72, 4.92, 24.82], [-1.42, 6.51, 23.74], [-9.58, 8.2, 22.65], [-9.52, 4.93, 21.44], [-1.63, 5.78, 20.64], [-10.58, 7.95, 19.63], [-6.97, 0.24, 31.42], [-9.72, 1.81, 30.49], [-6.97, 3.37, 29.55], [-6.98, 0.21, 28.24], [-9.72, 1.78, 27.1], [-6.97, 3.35, 25.96], [-6.97, 0.2, 24.82], [-9.76, 1.78, 23.85], [-7.1, 3.12, 22.51], [-6.76, 0.18, 21.13], [-9.58, 1.73, 20.69], [-6.98, 3.4, 18.58], [-1.48, 0.24, 31.42], [-4.23, 1.81, 30.49], [-1.49, 3.37, 29.55], [-1.49, 0.21, 28.24], [-4.23, 1.78, 27.1], [-1.49, 3.35, 25.96], [-1.49, 0.2, 24.82], [-4.23, 1.77, 23.62], [-1.48, 3.38, 22.39], [-1.52, 0.22, 21.57], [-3.9, 1.96, 20.01], [-0.5, 3.45, 18.52]], "largest_force_eV_per_A": 0.013}, "notes_on_the_results": {"warnings": ["NbSb₂ has few states at its Fermi level, which its faces, strain or doping can therefore move, and it's calculated without spin–orbit coupling."]}, "run_times": ["structure search with the learned potential PET-MAD and D3 (102 atoms): 162 s on 16 vCPUs (AMD EPYC).", "r²SCAN+rVV10 relaxation of a slab in our DFT code, 5 runs (48 to 102 atoms): 43 to 326 s each on 16 vCPUs (AMD EPYC, Intel Xeon).", "r²SCAN+rVV10 single point of a slab in our DFT code, 2 runs (102 atoms): 364 to 456 s each on 60 vCPUs (AMD EPYC, Intel Xeon).", "r²SCAN+rVV10 single point of a slab in our DFT code, 3 runs (48 to 54 atoms): 120 to 156 s each on 16 vCPUs (AMD EPYC, Intel Xeon)."]}